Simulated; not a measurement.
{"formula": "Eu(SeO3)Br", "space_group": "Pnma", "property": "relaxed structure and formation energy", "method": {"name": "r²SCAN", "program": "dft", "known_error": "On oxides and halides in our tests, it missed measured formation enthalpies by 0.07 eV per atom and volumes by 1% on average. Its competing phases and elements may have used any of our builds. Put on one zero, their energies agreed within 0.13 meV per atom in nine of ten, but about one magnetic run in fifty ended in another state."}, "notes": ["A learned potential took the relaxation's first steps, and DFT finished it. No distortion of lower symmetry was looked for, except any that an order of spins or orbitals brings, so the crystal may be unstable against one.", "The hull is built from a list of measured and predicted phases of these elements, in the same method. Most of those were relaxed by a learned potential and then loosely by DFT, which in a few left the potential's cell as it was.", "A label such as O1 counts that element's sites, in the structure's order.", "Our list of phases has no other structure of this formula, so none was compared.", "r²SCAN puts Eu's filled 4f levels too high, which narrows the gap of a compound of divalent Eu or closes it, and its volume can be 5% too small. It also binds trivalent Eu too weakly, by about 0.6 eV for each Eu atom beyond its usual error, in our test against measurement.", "Its gap is called direct or indirect in the zone of the magnetic cell, which is twice as large as the crystal's primitive cell and folds its bands.", "Beside the open 4f shell of trivalent Ce, Eu or Yb, the gap in r²SCAN usually opens at the 4f levels, and was 4 to 8 times too narrow in our tests on five oxides.", "r²SCAN can choose the wrong magnetic order, or give one to a crystal that really has none."], "caution": "Some of these results are doubtful; see the notes after them.", "structure": {"cell": {"a": 7.508, "b": 7.079, "c": 9.171}, "sites": [["Eu", "4c", 0.1126, 0.25, 0.0295], ["Se", "4c", 0.2222, 0.25, 0.6352], ["Br", "4c", 0.4644, 0.25, 0.1737], ["O", "4c", 0.2612, 0.25, 0.8156], ["O", "8d", 0.1368, 0.575, 0.0738]], "relaxed_in": "r²SCAN", "before_relaxation": {"source": "a guess, made by putting other elements into another crystal's structure, and relaxing or resizing it with learned potentials", "space_group": "Pnma", "cell": {"a": 7.593, "b": 7.107, "c": 9.206}, "sites": [["Eu", "4c", 0.1073, 0.25, 0.0298], ["Se", "4c", 0.2213, 0.25, 0.6347], ["Br", "4c", 0.4488, 0.25, 0.1795], ["O", "4c", 0.2534, 0.25, 0.816], ["O", "8d", 0.1375, 0.575, 0.0754]]}}, "values": {"formation_energy_eV_per_atom": -1.82, "energy_above_hull_meV_per_atom": 0, "cohesive_energy_eV_per_atom": 4.25, "band_gap_eV": 0.39, "gap_is_direct": false, "least_direct_gap_eV": 0.4, "density_g_per_cm3": 4.89, "volume_Å3_per_atom": 20.31, "magnetic_order": "antiferromagnetic", "kind_of_order_is_decided_in_this_method": false, "net_moment_μB_per_formula_unit": 0.0, "dimensions_of_bonding": 3, "is_polar": false, "nearest_neighbours_Å": {"Se–O": 1.68, "Eu–O": 2.26, "Eu–Br": 2.94}, "neighbours": {"Eu": "5 O (1 at 2.26, 2 at 2.34 and 2 at 2.44 Å) and 2 Br at 2.94 and 2.95 Å [distorted EuO₅Br₂ pentagonal bipyramid]", "Se": "3 O (1 at 1.68 and 2 at 1.72 Å) [SeO₃ trigonal pyramid]", "Br": "2 Eu at 2.94 and 2.95 Å (139° apart)", "O1": "1 Se at 1.68 Å and 1 Eu at 2.26 Å", "O2": "1 Se at 1.72 Å and 2 Eu at 2.34 and 2.44 Å"}, "shortest_distances_of_other_pairs_Å": {"Eu–Se": 3.3, "Eu–Eu": 3.96}, "lowest_mixture_of_other_formulas": [{"formula": "Eu2(SeO3)3", "space_group": "P-1", "share_of_atoms": 0.778, "formation_energy_eV_per_atom": -1.774, "structure_is_by_analogy": true}, {"formula": "Eu2Br5", "space_group": "P2_1/m", "share_of_atoms": 0.194, "formation_energy_eV_per_atom": -2.125, "structure_is_by_analogy": true}, {"formula": "Br2", "share_of_atoms": 0.028}], "energy_above_that_mixture_meV_per_atom": -27}, "notes_on_the_results": {"notes": ["Through its 2 Br and 5 O, Eu shares edges with 2 Eu and 1 Se, and corners with 2 Eu and 3 Se. Through its 3 O, Se shares an edge with 1 Eu, and corners with 3 Eu.", "The formation energy is relative to distorted bcc Eu (antiferromagnetic in r²SCAN), trigonal Se, solid Br₂ and O₂ molecules.", "Its Eu has a moment of about 6 μB, which marks it as trivalent, or nearly so. The real trivalent ion has no moment in its ground state, since its orbital moment, which is left out here, cancels its spin. r²SCAN also puts its one empty majority-spin 4f level at or just above the Fermi level, which closes any real gap or makes it far too narrow.", "The magnetic order is undecided, since the states that were compared may fill their orbitals differently.", "In its magnetic order, a distortion strains the crystal by up to 0.2% and shifts atoms by up to 0.03 Å, which is averaged out in the structure that is given."]}, "run_times": {"relaxation_and_ground_state": ["The learned potential PET-OMat, first guess at the structure, which DFT may not use (24 atoms): 9 s on 4 vCPUs (Intel Xeon).", "r²SCAN single point (24 atoms, 24 k-points, spin-polarised): 7.4 min on 4 vCPUs (Intel Xeon).", "r²SCAN relaxation (24 atoms, 36 k-points, spin-polarised, 7 steps): 4.5 min on 16 vCPUs (Intel Xeon).", "r²SCAN single point, 19 runs (spin-polarised): from 16 s (24 atoms, 48 k-points, light settings) to 70 s (24 atoms, 96 k-points) on 16 vCPUs, summing to 10 min.", "r²SCAN relaxation (48 atoms, 24 k-points, spin-polarised, 6 steps): 2.0 min on 16 vCPUs (Intel Xeon).", "r²SCAN single point with band energies, 2 runs (48 atoms, 48 k-points, spin-polarised): 97 s (bands at 30 k-points) and 3.6 min (bands at 73 k-points) on 16 vCPUs (Intel Xeon).", "Together these used 6.3 vCPU-hours."]}}